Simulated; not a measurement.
{"formula": "Na2Ag2ThS4", "space_group": "C2/m", "property": "relaxed structure and formation energy", "method": {"name": "r²SCAN", "program": "our DFT code", "known_error": "On compounds other than oxides and halides in our tests, it missed measured formation enthalpies by 0.06 eV per atom and volumes by 1.6% on average. Its competing phases and elements may have used any of our builds. Put on one zero, their energies agreed within 0.13 meV per atom in nine of ten, but about one magnetic run in fifty ended in another state."}, "notes": ["A learned potential took the relaxation's first steps, and DFT finished it. No distortion of lower symmetry was looked for, except any that an order of spins or orbitals brings, so the crystal may be unstable against one.", "The values with spin–orbit coupling rest on a further run, with no atom moved. All the others leave it out. In our tests on ThN and ThTe, the coupling raised the formation energy by 0.01 eV per atom in our DFT code, but by 0.06 and 0.03 in VASP.", "The hull is built from a list of measured and predicted phases of these elements, in the same method. Most of those were relaxed by a learned potential and then loosely by DFT, which in a few left the potential's cell as it was.", "In our tests the cohesive energies of 22 transition metals missed by 0.4 eV per atom on average, and a compound carries its elements' errors in proportion.", "In our tests the cohesive energies of Th to Cm missed by up to 1 eV per atom.", "A label such as S1 counts that element's sites, in the structure's order.", "The formation energy is relative to bcc Na, fcc Ag, fcc Th and orthorhombic S₈.", "Our list of phases has no other structure of this formula, so none was compared.", "Thorium has no stable isotope, so this crystal is radioactive.", "r²SCAN puts Cu's and Ag's filled d levels too high, so such a compound's gap is typically 0.6 to 1.1 eV too narrow, and can close."], "structure": {"cell": {"a": 15.14, "b": 4.1, "c": 7.659, "beta": 118.69}, "sites": [["Na", "4i", 0.1536, 0, 0.549], ["Ag", "4i", 0.3239, 0, 0.0388], ["Th", "2a", 0, 0, 0], ["S", "4i", 0.2112, 0, 0.2123], ["S", "4i", 0.4879, 0, 0.7383]], "relaxed_in": "r²SCAN", "before_relaxation": {"source": "a calculated one from the Alexandria database", "space_group": "C2/m", "cell": {"a": 15.192, "b": 4.119, "c": 7.682, "beta": 118.6}, "sites": [["Na", "4i", 0.1533, 0, 0.5513], ["Ag", "4i", 0.3256, 0, 0.0392], ["Th", "2a", 0, 0, 0], ["S", "4i", 0.2106, 0, 0.2108], ["S", "4i", 0.4866, 0, 0.7387]]}}, "values": {"formation_energy_eV_per_atom": -1.273, "energy_above_hull_meV_per_atom": 48, "cohesive_energy_eV_per_atom": 4.12, "band_gap_eV": 2.04, "gap_is_direct": true, "least_direct_gap_eV": 2.04, "density_g_per_cm3": 4.95, "volume_Å3_per_atom": 23.17, "magnetic_order": "none", "formation_energy_with_spin_orbit_eV_per_atom": -1.272, "band_gap_with_spin_orbit_eV": 2.03, "least_direct_gap_with_spin_orbit_eV": 2.03, "dimensions_of_bonding": 3, "is_polar": false, "nearest_neighbours_Å": {"Ag–S": 2.52, "Th–S": 2.81, "Na–S": 2.85}, "neighbours": {"Na": "5 S (2 at 2.85, 2 at 3.02 and 1 at 3.09 Å) [NaS₅ square pyramid]", "Ag": "4 S (1 at 2.52, 1 at 2.62 and 2 at 2.68 Å), 2 Ag at 2.88 Å, 1 Na at 3.38 Å and 2 Th at 3.49 Å [AgS₄ tetrahedron, angles 100 to 117°]", "Th": "6 S at 2.81 Å and 4 Ag at 3.49 Å [ThS₆ octahedron, angles 85 to 95°]", "S1": "3 Ag (1 at 2.62 and 2 at 2.68 Å), 1 Th at 2.81 Å and 3 Na (2 at 2.85 and 1 at 3.09 Å)", "S2": "1 Ag at 2.52 Å, 2 Th at 2.81 Å and 2 Na at 3.02 Å"}, "shortest_distances_of_other_pairs_Å": {"Na–Th": 3.7, "Na–Na": 3.92}, "lowest_mixture_of_other_formulas": [{"formula": "Na2ThS3", "space_group": "C2/m", "share_of_atoms": 0.667, "formation_energy_eV_per_atom": -1.919, "structure_is_by_analogy": true}, {"formula": "Ag2S", "space_group": "Cmcm", "share_of_atoms": 0.333, "formation_energy_eV_per_atom": -0.125, "structure_is_from": "the Materials Project"}], "energy_above_that_mixture_meV_per_atom": 48}, "notes_on_the_results": {"notes": ["Through its 5 S, Na shares a face with 1 Th, edges with 4 Na and 1 Ag, and corners with 9 Ag and 4 Th. Through its 4 S, Ag shares edges with 1 Na, 2 Ag and 2 Th, and corners with 9 Na, 2 Ag (Ag–S–Ag 100°) and 1 Th. Through its 6 S, Th shares faces with 2 Na, edges with 4 Ag and 2 Th, and corners with 8 Na and 2 Ag.", "No moments survive from a start with parallel spins.", "The band gap is direct, at Γ."]}, "run_times": {"relaxation_and_ground_state": ["The learned potential PET-MAD, first guess at the structure, which DFT may not use (9 atoms): 11 s on 4 vCPUs (AMD EPYC).", "Our DFT code, r²SCAN single point, 3 runs (9 atoms): from 5 s (36 k-points) to 27 s (200 k-points) on 4 vCPUs, summing to 39 s.", "Our DFT code, r²SCAN relaxation (9 atoms, 48 k-points, 7 steps): 12 s on 4 vCPUs (AMD EPYC).", "Our DFT code, r²SCAN single point with band energies, 2 runs (9 atoms, 48 k-points): 5 s (bands at 5 k-points) and 11 s (bands at 91 k-points) on 4 vCPUs (AMD EPYC).", "Our DFT code, r²SCAN+SOC single point with band energies (9 atoms, 36 k-points, bands at 8 k-points): 9 s on 16 vCPUs (Intel Xeon).", "Together these used 7.6 vCPU-minutes."]}}